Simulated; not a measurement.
{"formula": "YZn2Sn", "space_group": "P4/mmm", "property": "Mössbauer parameters", "of": {"nucleus": "119Sn"}, "method": {"name": "r²SCAN", "program": "dft", "known_error": "In our tests its isomer shifts missed 27 measured ones by 0.12 mm/s on average, and its splittings were typically a quarter off, and too large for tin(II)."}, "notes": ["The parameters are for atoms at rest. Velocities are for the γ ray of 23.87 keV. The splitting has the sign of eQVzz, for the excited level's tabulated quadrupole moment Q of −132 mb (Stone, IAEA, INDC(NDS)-0833, 2021).", "The isomer shift is against CaSnO₃ or SnO₂, from the density at the nucleus by a straight line that is fitted to the measured shifts of 27 sites. How well it ranks similar crystals hasn't been tested.", "Spin–orbit coupling is left out, which can move the gradients at and beside Sn. In our tests it moved some heavy elements' by next to nothing, and Bi's in Bi₂Se₃ by over half.", "The remaining notes are on the crystal's structure and ground state.", "r²SCAN puts grey tin, the reference for Sn, about 0.1 eV per atom too far below white tin, the metal (against the real difference in Mehl et al., arXiv:2010.07168). So a metal's formation energy can be about 0.1 eV too high for each Sn atom, as our fit to measured intermetallics also finds, with a wide scatter. That changes its energy above the hull only where elemental Sn is a competing phase."], "structure": {"cell": {"a": 4.337, "c": 4.353}, "sites": [["Y", "1a", 0, 0, 0], ["Zn", "2e", 0, 0.5, 0.5], ["Sn", "1c", 0.5, 0.5, 0]], "relaxed_in": "r²SCAN", "starting_structure": "a calculated one from the Alexandria database"}, "values": {"sites": {"Sn": {"isomer_shift_mm_per_s": 2.01, "quadrupole_splitting_mm_per_s": -1.65, "Vzz_1e21_V_per_m2": 19.9, "asymmetry": 0, "Vzz_axis": "along c"}}}, "ground_state": {"method": "r²SCAN", "program": "dft", "energy_above_hull_meV_per_atom": 125, "magnetic_order": "none"}, "notes_on_the_results": {"notes": ["By Löwdin's projections, Sn's valence shell holds 1.50 s and 3.36 p electrons, of which the p orbital along the axis of Vzz holds 1.04 electrons, and the two across it 1.16 each on average. These counts move charge from anions to cations, so they compare only between sites with like neighbours, and to about 0.03 electron. In our tests an imbalance of under 0.2 electron followed the gradient poorly. In a few test crystals an s electron was worth about +3.6 mm/s of shift, and a p electron −0.4."]}, "run_times": {"this_property": ["r²SCAN single point with electric field gradients (4 atoms, 11,664 k-points): 28 s on 16 vCPUs (Intel Xeon).", "r²SCAN single point with electric field gradients (4 atoms, 4,704 k-points): 27 s on 4 vCPUs (Intel Xeon).", "r²SCAN single point (4 atoms, 2,592 k-points): 29 s on 4 vCPUs (Intel Xeon).", "Together these used 11 vCPU-minutes."]}}